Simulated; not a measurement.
{"material": "amorphous SiO₂/largely crystalline HfO₂ with an oxide layer of 50% Ti and 50% U", "family": "dipole layers between amorphous silica and largely crystalline hafnia", "design": {"dopant": "U", "codopant": "Ti", "share": 50}, "added_cations_1e14_per_cm2": {"Ti": 3.63, "U": 3.63}, "method": "Learned potentials made this structure. NEP89 quenched the two films, and PET-MAD relaxed them, and then, with every mass set to 25 u, melted the middle of the stack at 5000 K, held it at 3200 K for 4.5 ps, cooled it to 1400 K in 9 ps and then to 100 K, and relaxed it. r²SCAN at 500 eV (PAW, Γ point, dipole correction) then relaxed it for up to 12 steps, towards 0.12 eV/Å. Atoms tagged 0 stayed where the potentials put them, and those tagged 2 moved as one body. The undoped stacks' and crystalline oxides' values were calculated beforehand in the DFT code, with the same PAW files. A threshold shift is the vacuum step of a blank, which is the same stack with a layer of HfO₂, less this stack's.", "check_against_measurements": "This method missed its check: for six elements, differences between mean shifts were 0.32 V off, where 0.25 was allowed and predicting no change gives 0.44. That supports a large change's direction, and not its size. The other quantities are unchecked. Measured with Ti alone, in other stacks: about +0.25 V for 1 nm of its oxide (Maeng et al., Applied Physics Letters 96, 082905, 2010). No measured shift was compared for U.", "limits": "There is no silicon channel, gate metal or fixed charge, and the layer was put at the interface by hand. The potentials have no explicit long-range electrostatics. PET-MAD's energies favour large dipoles more than r²SCAN's do, so it probably exaggerates differences between layers. The slab's free faces can set its gap. The melt's height is fixed by an assumed volume for each oxide, which the added thickness mostly repeats.", "note": "This is one small glass. Its step scatters from glass to glass by 0.6 to 1.2 V, depending on the layer, so only the mean of many is a prediction. A state's shares are as the DFT code divides it among the atoms, and another division would give other shares.", "zero_of_the_shifts": "The blank only adds HfO₂ to HfO₂, which should shift nothing, yet its vacuum step lies 0.26 ± 0.05 V from that of the stack with no layer, for an unknown cause. So the zero of these shifts is unsure by about that much, and those from the blank were mostly more negative than the measured ones. This layer's mean shift is negative from the blank and positive from the stack with no layer, so the calculation doesn't show which way it moves a threshold.", "threshold_shift_of_all_cells_V": {"mean": -0.193, "standard_error": 0.068, "cells": 116, "mean_from_the_stack_with_no_layer": 0.072}, "r2SCAN": {"vacuum_step_hafnia_less_silica_eV": -2.063, "slab_gap_eV": 1.495, "highest_filled_state_shares": {"O": 0.94, "Si": 0.03, "Hf": 0.0, "Ti": 0.03, "U": 0.0}, "lowest_empty_state_shares": {"O": 0.08, "Si": 0.0, "Hf": 0.0, "Ti": 0.0, "U": 0.91}, "threshold_shift_V": 0.768, "largest_force_left_eV_per_angstrom": 0.623, "dopants": {"Ti": {"effective_coordination_number": 4.27, "oxygen_bond_angstrom": 1.883, "share_of_its_oxygens_on_Si": 0.5, "share_of_its_oxygens_on_Hf": 0.44}, "U": {"effective_coordination_number": 4.33, "oxygen_bond_angstrom": 2.008, "share_of_its_oxygens_on_Si": 0.3, "share_of_its_oxygens_on_Hf": 0.65}}, "Si_O_Si_bridges": 39, "oxygens_on_one_Si": 20, "O_O_bonds": 0}, "structure_from_the_learned_potentials": {"cell_angstrom": [10.5, 10.5, 30.0], "elements": "O O Si O O O O Si O O O Si O O O Si O Si Si O O O O O O O Si O Si Si O O O Si O O Si O Si O Si O O O O Si O O Si O Si O O O O Si O O Si O O Si Si O O Si Si O Si Si O O O O Hf O O O O O O O O O Hf Hf O Hf Hf O O Hf O Hf O O O Hf O Hf Hf O O O O O O Hf Hf O O O Hf Hf O O Hf O Hf O O Hf O O O Hf O O O O Hf Hf O Hf O O O Hf O O O O Hf Hf O O O O Ti U O O U U O U O O O O Ti O O O O Ti Ti O O O O O", "tags": "1000100110000110010010110010011010101111100110011111001110000100111100112212111222122212111221121121212122212211121212112222122111122211211121211111111111111111111111111111", "positions_angstrom": [[6.434, 9.155, 10.054], [10.329, 9.98, 5.71], [3.38, 1.358, 6.413], [6.757, 5.049, 8.606], [0.729, 9.226, 10.188], [6.169, 8.656, 5.909], [4.841, 9.188, 8.092], [4.489, 9.157, 12.228], [4.607, 5.195, 13.073], [3.032, 5.545, 5.484], [8.821, 7.913, 5.785], [7.364, 7.682, 6.453], [7.902, 3.769, 6.638], [8.139, 7.456, 10.728], [3.132, 1.969, 10.601], [0.332, 0.782, 6.528], [10.494, 8.426, 7.818], [4.193, 2.092, 9.39], [10.331, 9.633, 8.907], [9.469, 2.91, 8.634], [9.804, 5.031, 11.018], [4.723, 3.605, 9.234], [5.047, 5.798, 10.534], [5.4, 1.006, 9.552], [10.488, 4.592, 6.929], [1.016, 7.548, 5.519], [10.019, 3.645, 10.062], [3.54, 8.05, 6.147], [9.413, 3.357, 7.073], [4.067, 6.035, 11.818], [1.02, 3.2, 11.528], [0.295, 0.471, 8.131], [9.092, 2.654, 11.023], [10.304, 8.426, 6.188], [2.496, 5.73, 11.529], [1.853, 0.997, 6.092], [0.588, 9.604, 11.767], [4.204, 7.586, 12.24], [2.612, 1.625, 14.734], [7.204, 1.418, 12.307], [2.023, 1.935, 11.769], [9.912, 2.078, 6.206], [6.963, 6.157, 6.149], [6.717, 3.763, 10.989], [0.871, 4.413, 9.348], [3.625, 4.202, 6.25], [1.872, 6.428, 7.65], [9.511, 7.165, 13.693], [7.759, 8.45, 9.51], [4.058, 9.661, 10.733], [5.86, 4.565, 9.878], [9.486, 9.435, 12.125], [3.558, 1.579, 8.02], [3.666, 2.724, 5.561], [1.768, 0.256, 15.076], [5.133, 9.9, 9.53], [2.654, 3.806, 20.563], [4.324, 0.111, 5.946], [2.386, 6.914, 6.166], [5.187, 4.408, 6.618], [7.48, 7.823, 8.052], [7.567, 3.329, 14.874], [4.714, 9.126, 6.49], [2.556, 3.998, 7.474], [6.067, 9.459, 12.609], [10.366, 6.244, 14.866], [7.764, 2.902, 11.897], [1.081, 0.645, 11.816], [6.7, 4.818, 6.995], [1.29, 4.928, 7.886], [6.413, 4.269, 15.506], [8.787, 9.693, 9.327], [6.444, 5.732, 24.451], [1.194, 8.486, 22.691], [5.251, 5.839, 14.829], [1.186, 5.758, 22.499], [1.348, 8.224, 19.237], [2.912, 5.936, 17.662], [8.342, 3.39, 18.692], [4.698, 8.488, 22.679], [4.697, 0.513, 22.494], [6.445, 0.482, 24.447], [6.484, 7.93, 21.014], [2.942, 5.733, 24.445], [9.947, 9.606, 22.988], [8.192, 1.769, 24.084], [6.703, 0.998, 20.033], [8.193, 7.018, 24.081], [0.726, 6.578, 20.44], [8.126, 6.033, 18.456], [5.416, 3.632, 18.543], [4.694, 1.771, 24.078], [4.693, 3.236, 22.688], [7.798, 2.592, 20.339], [1.746, 1.041, 19.567], [9.944, 8.171, 24.516], [9.709, 1.828, 20.527], [9.45, 4.593, 17.538], [6.442, 8.173, 24.503], [3.796, 4.957, 19.205], [4.694, 7.023, 24.072], [4.175, 0.752, 18.293], [6.442, 2.923, 24.512], [9.994, 1.631, 14.31], [1.19, 3.234, 22.688], [9.941, 5.729, 24.451], [8.2, 8.483, 22.691], [2.382, 8.837, 14.564], [9.939, 4.353, 22.981], [9.941, 2.921, 24.509], [4.564, 8.678, 18.805], [0.346, 3.116, 17.857], [6.074, 10.34, 18.537], [2.941, 4.354, 22.981], [9.398, 7.14, 20.66], [2.947, 8.172, 24.502], [2.715, 9.817, 18.98], [9.947, 0.48, 24.46], [8.007, 7.486, 17.13], [3.206, 9.32, 20.847], [2.942, 2.922, 24.508], [2.947, 9.605, 22.977], [8.2, 0.507, 22.503], [4.695, 5.758, 22.496], [7.378, 8.888, 18.324], [1.192, 1.769, 24.08], [2.948, 0.481, 24.445], [7.952, 9.765, 14.31], [2.618, 8.828, 16.984], [3.042, 3.358, 17.903], [7.532, 6.329, 20.426], [6.444, 4.354, 22.982], [8.19, 3.229, 22.688], [1.191, 7.02, 24.08], [0.71, 5.348, 16.222], [6.864, 4.36, 20.898], [8.191, 5.757, 22.499], [1.148, 7.311, 17.377], [3.902, 7.484, 15.111], [10.268, 0.488, 17.54], [1.19, 0.511, 22.499], [0.505, 5.218, 13.713], [6.451, 9.606, 22.977], [4.524, 7.65, 20.637], [8.833, 3.296, 15.937], [5.382, 6.126, 19.572], [6.568, 1.41, 17.366], [0.384, 5.777, 18.67], [6.737, 0.409, 13.739], [8.035, 8.14, 12.792], [7.963, 3.688, 13.335], [10.329, 4.382, 20.826], [10.251, 1.465, 16.058], [4.943, 2.505, 17.075], [3.819, 4.496, 15.641], [0.899, 2.734, 20.105], [6.008, 6.914, 16.514], [8.984, 5.987, 15.833], [2.764, 2.088, 13.201], [1.421, 8.71, 12.803], [0.866, 5.016, 11.969], [1.7, 2.718, 15.551], [5.43, 9.59, 16.442], [3.758, 9.885, 13.458], [0.98, 7.482, 15.216], [2.295, 4.35, 16.533], [4.604, 8.157, 16.81], [6.886, 1.838, 14.882], [4.086, 1.585, 15.447], [6.776, 6.943, 13.691], [2.921, 6.392, 20.438], [9.87, 8.108, 17.194]]}, "structure_after_r2SCAN": {"cell_angstrom": [10.5, 10.5, 30.0], "elements": "O O Si O O O O Si O O O Si O O O Si O Si Si O O O O O O O Si O Si Si O O O Si O O Si O Si O Si O O O O Si O O Si O Si O O O O Si O O Si O O Si Si O O Si Si O Si Si O O O O Hf O O O O O O O O O Hf Hf O Hf Hf O O Hf O Hf O O O Hf O Hf Hf O O O O O O Hf Hf O O O Hf Hf O O Hf O Hf O O Hf O O O Hf O O O O Hf Hf O Hf O O O Hf O O O O Hf Hf O O O O Ti U O O U U O U O O O O Ti O O O O Ti Ti O O O O O", "tags": "1000100110000110010010110010011010101111100110011111001110000100111100112212111222122212111221121121212122212211121212112222122111122211211121211111111111111111111111111111", "positions_angstrom": [[6.464, 9.16, 10.061], [10.329, 9.98, 5.71], [3.38, 1.358, 6.413], [6.757, 5.049, 8.606], [0.696, 9.253, 10.204], [6.169, 8.656, 5.909], [4.841, 9.188, 8.092], [4.574, 9.251, 12.144], [4.509, 5.367, 13.108], [3.032, 5.545, 5.484], [8.821, 7.913, 5.785], [7.364, 7.682, 6.453], [7.902, 3.769, 6.638], [8.25, 7.526, 10.694], [3.126, 1.968, 10.529], [0.332, 0.782, 6.528], [10.494, 8.426, 7.818], [4.229, 2.091, 9.36], [10.331, 9.633, 8.907], [9.469, 2.91, 8.634], [9.697, 4.999, 11.006], [4.723, 3.605, 9.234], [5.092, 5.805, 10.553], [5.475, 1.041, 9.485], [10.488, 4.592, 6.929], [1.016, 7.548, 5.519], [9.976, 3.587, 10.088], [3.54, 8.05, 6.147], [9.413, 3.357, 7.073], [4.048, 6.127, 11.758], [0.892, 3.22, 11.33], [0.295, 0.471, 8.131], [8.99, 2.566, 11.009], [10.304, 8.426, 6.188], [2.5, 5.799, 11.396], [1.853, 0.997, 6.092], [0.546, 9.734, 11.741], [4.2, 7.693, 12.138], [2.802, 1.966, 14.544], [7.002, 1.399, 12.5], [1.982, 2.038, 11.635], [9.912, 2.078, 6.206], [6.963, 6.157, 6.149], [6.647, 3.702, 11.021], [0.805, 4.526, 9.358], [3.625, 4.202, 6.25], [1.872, 6.428, 7.65], [9.639, 7.306, 13.398], [7.786, 8.484, 9.47], [4.116, 9.751, 10.672], [5.869, 4.548, 9.884], [9.438, 9.649, 12.126], [3.558, 1.579, 8.02], [3.666, 2.724, 5.561], [1.991, 0.606, 14.922], [5.194, 9.94, 9.482], [2.847, 4.432, 20.479], [4.324, 0.111, 5.946], [2.386, 6.914, 6.166], [5.187, 4.408, 6.618], [7.48, 7.823, 8.052], [7.76, 3.38, 14.824], [4.714, 9.126, 6.49], [2.556, 3.998, 7.474], [6.138, 9.446, 12.66], [10.494, 6.48, 14.632], [7.674, 2.783, 11.916], [1.058, 0.757, 11.78], [6.7, 4.818, 6.995], [1.29, 4.928, 7.886], [6.506, 4.322, 15.354], [8.778, 9.745, 9.275], [6.564, 6.263, 24.164], [1.314, 9.017, 22.404], [5.377, 6.068, 14.712], [1.306, 6.289, 22.212], [1.43, 8.732, 18.954], [2.947, 6.344, 17.462], [8.447, 3.907, 18.501], [4.818, 9.019, 22.392], [4.816, 1.044, 22.207], [6.564, 1.013, 24.16], [6.622, 8.598, 20.597], [3.062, 6.264, 24.158], [10.067, 10.137, 22.701], [8.312, 2.3, 23.797], [6.849, 1.507, 19.889], [8.313, 7.549, 23.794], [0.849, 7.145, 20.185], [8.227, 6.709, 18.126], [5.473, 4.24, 18.203], [4.814, 2.302, 23.791], [4.813, 3.767, 22.402], [7.979, 3.105, 20.164], [2.155, 1.695, 19.66], [10.064, 8.702, 24.229], [9.92, 2.296, 20.233], [9.474, 5.129, 17.324], [6.562, 8.704, 24.216], [3.928, 5.492, 19.033], [4.814, 7.554, 23.786], [4.231, 1.233, 17.944], [6.562, 3.454, 24.225], [10.073, 1.634, 14.542], [1.31, 3.765, 22.401], [10.061, 6.26, 24.164], [8.32, 9.014, 22.404], [2.469, 9.146, 14.411], [10.059, 4.884, 22.694], [10.06, 3.452, 24.222], [4.658, 9.243, 18.432], [0.456, 3.492, 17.626], [6.125, 10.914, 18.434], [3.06, 4.885, 22.694], [9.518, 7.67, 20.397], [3.067, 8.703, 24.215], [2.725, 10.382, 18.622], [10.067, 1.011, 24.173], [8.166, 8.158, 16.664], [3.308, 9.888, 20.507], [3.061, 3.453, 24.221], [3.067, 10.136, 22.69], [8.319, 1.038, 22.216], [4.815, 6.289, 22.208], [7.404, 9.614, 17.732], [1.312, 2.3, 23.793], [3.068, 1.012, 24.158], [7.908, 9.505, 14.532], [2.743, 9.172, 16.676], [3.018, 3.818, 17.969], [7.627, 6.897, 20.094], [6.564, 4.885, 22.696], [8.31, 3.76, 22.401], [1.311, 7.551, 23.793], [0.742, 5.62, 16.058], [7.0, 4.887, 20.607], [8.311, 6.288, 22.212], [1.226, 7.75, 17.131], [4.02, 7.733, 14.93], [11.53, 0.836, 17.541], [1.309, 1.042, 22.212], [0.592, 5.358, 13.558], [6.57, 10.136, 22.69], [4.636, 8.263, 20.312], [9.041, 3.641, 15.82], [5.516, 6.689, 19.319], [6.576, 1.989, 17.293], [0.451, 6.261, 18.447], [6.715, 0.36, 14.107], [8.04, 8.247, 12.687], [8.043, 3.667, 13.269], [10.456, 4.83, 20.547], [10.644, 1.857, 16.213], [4.993, 3.038, 16.79], [3.994, 4.745, 15.722], [1.135, 3.245, 19.984], [6.14, 7.38, 16.256], [9.092, 6.427, 15.628], [2.701, 2.432, 13.024], [1.429, 8.878, 12.746], [0.826, 5.11, 11.782], [1.961, 3.042, 15.478], [5.456, 10.073, 15.668], [3.816, 10.088, 13.278], [1.091, 7.706, 15.015], [2.313, 4.711, 16.552], [4.782, 8.643, 16.433], [7.319, 1.805, 15.0], [4.342, 2.02, 15.079], [6.882, 6.881, 13.528], [3.048, 6.997, 20.154], [10.022, 8.724, 16.885]]}, "run_times": ["melt and quench of 2 cells with the learned potential PET-MAD, 64 runs (172 atoms): 2,239 to 7,518 s each on 4 vCPUs (AMD EPYC, Intel Xeon).", "r²SCAN relaxation, 127 runs (172 atoms): 419 to 7,161 s each on 16 vCPUs (AMD EPYC, Intel Xeon).", "HSE06 single point, 3 runs (172 atoms): 728 to 854 s each on 16 vCPUs (AMD EPYC)."]}